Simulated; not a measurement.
{"formula": "Mg2SnGeN4", "space_group": "Pmn2_1", "property": "quasiparticle band gap", "method": {"name": "G₀W₀ from r²SCAN, without phonons or spin–orbit coupling, but for the values that name the coupling", "program": "dft", "known_error": "In our tests on 16 semiconductors with heavy atoms, none an oxide, G₀W₀ from r²SCAN missed the measured band gap by 0.2 eV on average without spin–orbit coupling, and by 0.13 with it."}, "notes": ["For the gap with spin–orbit coupling, each band edge is moved as the coupling moves it in r²SCAN.", "Excitons absorb light below this gap: by some tens of meV in a covalent semiconductor, by up to several tenths of an eV in an oxide, and by 1 to 4 eV where molecular ions or separate groups, such as NO₂⁻ or VO₄³⁻, hold them.", "The DFT code gives the quasiparticle levels, and our own scripts extrapolate them in plane waves and k-points and interpolate them onto a denser mesh of k-points.", "Coordinates of k are in the reciprocal axes of the conventional cell."], "caution": "Some of these results are doubtful; see the notes after them.", "values": {"band_gap_eV": 3.09, "gap_type": "direct, or nearly so", "valence_top_at": "Γ", "conduction_bottom_at": "Γ", "least_direct_gap_eV": 3.09, "numerical_error_eV": 0.06, "quasiparticle_weight_at_valence_top": 0.77, "quasiparticle_weight_at_conduction_bottom": 0.81, "gap_between_the_same_states_in_r²SCAN_eV": 1.95, "gap_between_the_same_states_with_bare_exchange_eV": 9.4, "band_gap_with_spin_orbit_eV": 3.09, "least_direct_gap_with_spin_orbit_eV": 3.09}, "structure": {"cell": {"a": 6.532, "b": 5.856, "c": 5.329}, "sites": [["Mg", "4b", 0.249, 0.1658, 0], ["Sn", "2a", 0, 0.3462, 0.4962], ["Ge", "2a", 0, 0.6665, 0.9935], ["N", "2a", 0, 0.364, 0.1066], ["N", "2a", 0, 0.6693, 0.6445], ["N", "4b", 0.2337, 0.824, 0.1063]], "relaxed_in": "r²SCAN", "starting_structure": "a calculated one from the Alexandria database"}, "ground_state": {"method": "r²SCAN", "program": "dft", "energy_above_hull_meV_per_atom": 19, "band_gap_eV": 1.95, "band_gap_with_spin_orbit_eV": 1.95, "magnetic_order": "none"}, "notes_on_the_results": {"notes": ["Other k-points, in another valley or along a flat band, lie so near an edge in energy that whether the gap is direct is too close to tell. Taken at face value, the valence band is 0.02 eV lower at a point near k = (0, 0.25, 0) than at Γ.", "On 32 k-points, with the screening and the empty bands cut off at 100 eV, G₀W₀'s gap is an unconverged 2.82 eV. Extrapolating the mesh, from 16 and 32 points, changes that by +0.03 eV. Extrapolating the basis, by runs with harder PAW files and cutoffs of up to 260 eV on a coarser mesh, and by a remainder that is fitted to higher cutoffs in small cells, changes it by +0.24 eV. The numerical error is about ±0.06 eV, mostly from the basis.", "Spin–orbit coupling changes r²SCAN's gap by under 0.02 eV."]}, "run_times": {"this_property": ["G₀W₀@r²SCAN quasiparticle energies with their ground state, 6 runs (16 atoms): from 9 s (2 k-points, 531 bands, 100 eV screening cutoff) to 80 s (2 k-points, 2,016 bands, 260 eV screening cutoff) on 4 vCPUs (AMD EPYC), summing to 4.2 min.", "r²SCAN single point with band energies, 2 runs (16 atoms, 48 k-points): 8 s (bands at 1 k-point) and 9 s (bands at 7 k-points) on 4 vCPUs (AMD EPYC).", "r²SCAN+SOC single point with band energies (16 atoms, 48 k-points, with a search for the band edges over many further k-points): 12 s on 16 vCPUs (AMD EPYC).", "Together these used 21 vCPU-minutes."]}}